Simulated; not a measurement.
{"material": "amorphous SiO₂/largely crystalline HfO₂ with an oxide layer of 75% La and 25% Ac", "family": "dipole layers between amorphous silica and largely crystalline hafnia", "design": {"dopant": "Ac", "codopant": "La", "share": 75}, "added_cations_1e14_per_cm2": {"Ac": 1.81, "La": 5.44}, "method": "Learned potentials made this structure. NEP89 quenched the two films, and PET-MAD relaxed them, and then, with every mass set to 25 u, melted the middle of the stack at 5000 K, held it at 3200 K for 4.5 ps, cooled it to 1400 K in 9 ps and then to 100 K, and relaxed it. r²SCAN at 500 eV (PAW, Γ point, dipole correction) then relaxed it for up to 12 steps, towards 0.12 eV/Å. Atoms tagged 0 stayed where the potentials put them, and those tagged 2 moved as one body. The undoped stacks' and crystalline oxides' values were calculated beforehand in the DFT code, with the same PAW files. A threshold shift is the vacuum step of a blank, which is the same stack with a layer of HfO₂, less this stack's.", "check_against_measurements": "This method missed its check: for six elements, differences between mean shifts were 0.32 V off, where 0.25 was allowed and predicting no change gives 0.44. That supports a large change's direction, and not its size. The other quantities are unchecked. No measured shift was compared for Ac.", "limits": "There is no silicon channel, gate metal or fixed charge, and the layer was put at the interface by hand. The potentials have no explicit long-range electrostatics. PET-MAD's energies favour large dipoles more than r²SCAN's do, so it probably exaggerates differences between layers. The slab's free faces can set its gap. The melt's height is fixed by an assumed volume for each oxide, which the added thickness mostly repeats.", "note": "This is one small glass. Its step scatters from glass to glass by 0.6 to 1.2 V, depending on the layer, so only the mean of many is a prediction. A state's shares are as the DFT code divides it among the atoms, and another division would give other shares.", "zero_of_the_shifts": "The blank only adds HfO₂ to HfO₂, which should shift nothing, yet its vacuum step lies 0.26 ± 0.05 V from that of the stack with no layer, for an unknown cause. So the zero of these shifts is unsure by about that much, and those from the blank were mostly more negative than the measured ones.", "threshold_shift_of_all_cells_V": {"mean": -0.598, "standard_error": 0.068, "cells": 128, "mean_from_the_stack_with_no_layer": -0.333}, "r2SCAN": {"vacuum_step_hafnia_less_silica_eV": -2.629, "slab_gap_eV": 3.024, "highest_filled_state_shares": {"O": 0.95, "Si": 0.04, "Hf": 0.0, "La": 0.01, "Ac": 0.0}, "lowest_empty_state_shares": {"O": 0.4, "Si": 0.0, "Hf": 0.6, "La": 0.0, "Ac": 0.0}, "threshold_shift_V": 0.772, "largest_force_left_eV_per_angstrom": 0.117, "dopants": {"Ac": {"effective_coordination_number": 6.87, "oxygen_bond_angstrom": 2.568, "share_of_its_oxygens_on_Si": 0.81, "share_of_its_oxygens_on_Hf": 0.44}, "La": {"effective_coordination_number": 4.74, "oxygen_bond_angstrom": 2.41, "share_of_its_oxygens_on_Si": 0.7, "share_of_its_oxygens_on_Hf": 0.37}}, "Si_O_Si_bridges": 37, "oxygens_on_one_Si": 22, "O_O_bonds": 0}, "structure_from_the_learned_potentials": {"cell_angstrom": [10.5, 10.5, 30.0], "elements": "O O Si O Si O O O O O Si Si O O O O O O O Si O O Si O O O O O Si O O O O Si O Si O Si O O Si O O O Si O O O Si O Si Si Si Si Si O O O O O O O O O Si Si Si Si O Si O Si Hf O O O Hf Hf O O O O O O Hf Hf O O O O O O O O O O O O O O O Hf Hf O O Hf Hf O O Hf Hf O O O Hf O O Hf Hf Hf O Hf O O O O O Hf O O Hf Hf O Hf O O O O Hf Hf O O Hf Hf La O O O O La O O La O La Ac La O Ac O O O O La", "tags": "00010011011110000011101100110101000001010110010010111111110011111000000011221221212122212111122122222211211112222122112211212112221121111212111211111111111111111111", "positions_angstrom": [[3.497, 2.172, 6.403], [4.709, 10.22, 8.73], [0.591, 2.062, 8.765], [7.623, 2.732, 9.748], [2.102, 1.363, 6.414], [1.678, 7.81, 5.306], [0.782, 2.079, 10.351], [2.989, 1.126, 13.905], [9.574, 1.588, 8.422], [8.654, 0.536, 10.633], [6.733, 4.08, 9.933], [9.995, 5.544, 12.007], [5.462, 3.72, 10.867], [1.025, 2.388, 5.748], [9.637, 4.157, 6.496], [4.038, 8.484, 5.958], [7.383, 0.137, 8.372], [5.687, 0.768, 6.563], [3.51, 2.046, 10.585], [3.826, 3.665, 10.849], [9.951, 6.274, 10.572], [10.448, 8.305, 9.038], [4.742, 1.091, 9.843], [7.316, 5.309, 10.869], [1.365, 6.654, 7.686], [8.922, 6.267, 8.117], [5.054, 6.843, 10.663], [2.381, 7.45, 9.95], [2.509, 8.99, 6.064], [7.787, 7.675, 10.003], [2.26, 10.498, 5.538], [9.884, 0.71, 13.398], [4.19, 7.248, 8.334], [8.236, 1.189, 9.24], [9.948, 6.637, 5.771], [6.011, 10.142, 7.705], [7.526, 5.428, 6.077], [3.758, 6.541, 9.67], [5.747, 3.474, 6.478], [6.663, 7.41, 12.445], [4.978, 2.168, 7.018], [9.828, 3.962, 12.106], [1.932, 7.64, 17.58], [4.911, 2.234, 8.661], [9.001, 5.64, 6.625], [6.784, 5.702, 14.586], [5.216, 6.1, 6.438], [1.629, 1.094, 7.962], [2.958, 9.977, 14.207], [0.963, 3.523, 8.125], [6.705, 6.837, 10.916], [9.267, 7.174, 9.414], [7.724, 2.376, 15.416], [1.58, 6.942, 16.14], [7.629, 7.944, 16.427], [3.465, 4.948, 9.786], [3.114, 4.109, 12.218], [0.336, 7.439, 15.286], [6.573, 4.87, 8.531], [2.074, 9.091, 7.616], [1.974, 9.77, 15.499], [5.839, 0.846, 10.956], [7.94, 8.018, 14.772], [2.745, 8.888, 13.07], [7.492, 6.84, 13.707], [6.244, 4.941, 6.924], [4.938, 7.596, 6.966], [1.471, 7.997, 8.612], [6.199, 8.6, 7.238], [1.042, 6.544, 6.087], [1.518, 5.007, 5.803], [0.704, 3.779, 6.523], [1.187, 6.246, 18.989], [4.684, 0.013, 21.041], [6.394, 6.492, 22.879], [9.894, 3.969, 22.689], [6.497, 4.041, 20.439], [8.143, 5.377, 23.171], [8.139, 9.256, 24.625], [8.146, 10.374, 20.998], [6.393, 3.968, 22.688], [9.92, 4.985, 18.946], [2.893, 6.492, 22.881], [1.077, 3.514, 15.026], [4.642, 5.378, 23.171], [1.142, 0.129, 23.157], [8.146, 6.817, 24.691], [5.812, 2.609, 19.235], [9.892, 1.249, 22.871], [4.771, 8.09, 19.999], [8.194, 5.25, 21.017], [6.39, 1.725, 14.657], [4.517, 0.904, 17.126], [4.64, 9.257, 24.629], [4.643, 6.816, 24.694], [1.131, 5.096, 20.986], [6.39, 9.22, 22.676], [4.641, 4.003, 24.64], [9.893, 6.494, 22.869], [4.641, 1.561, 24.686], [9.893, 9.223, 22.674], [6.394, 7.967, 24.262], [4.516, 1.536, 15.256], [7.891, 7.94, 20.239], [2.893, 9.218, 22.675], [8.401, 6.357, 19.115], [9.83, 3.835, 20.622], [1.155, 10.125, 20.981], [10.07, 0.062, 18.988], [1.142, 5.377, 23.17], [9.893, 7.965, 24.256], [1.144, 4.003, 24.642], [1.142, 1.561, 24.688], [10.133, 7.566, 19.34], [2.893, 7.966, 24.262], [2.892, 1.244, 22.87], [8.448, 3.158, 14.238], [4.659, 1.048, 19.152], [9.893, 2.71, 24.269], [6.392, 2.71, 24.268], [8.229, 2.787, 20.139], [3.069, 8.963, 20.624], [8.141, 4.003, 24.644], [4.613, 4.748, 20.973], [2.891, 3.968, 22.686], [1.05, 5.486, 16.817], [6.633, 5.331, 18.907], [4.641, 0.128, 23.156], [1.138, 6.816, 24.692], [6.392, 1.244, 22.873], [9.755, 9.222, 20.488], [1.347, 1.028, 19.266], [8.142, 1.561, 24.69], [2.808, 3.932, 20.548], [6.23, 10.244, 18.893], [4.481, 9.94, 14.89], [2.133, 7.359, 20.276], [1.141, 9.256, 24.628], [2.076, 3.633, 16.686], [8.142, 0.131, 23.156], [1.367, 2.03, 17.552], [2.927, 10.159, 18.957], [6.346, 9.144, 20.566], [2.892, 2.71, 24.266], [2.91, 6.6, 12.963], [8.3, 9.253, 17.014], [3.138, 2.096, 19.909], [6.051, 7.628, 16.686], [0.854, 5.931, 12.807], [7.845, 1.662, 12.261], [7.277, 3.35, 16.642], [8.662, 1.259, 16.106], [8.047, 1.127, 18.363], [8.882, 6.268, 13.054], [5.827, 5.134, 16.634], [4.023, 8.874, 17.014], [10.045, 9.929, 15.186], [0.778, 2.525, 20.443], [9.705, 4.991, 15.119], [3.005, 6.706, 15.377], [8.304, 6.539, 17.043], [2.572, 4.654, 18.674], [3.963, 3.4, 15.988], [1.1, 2.344, 12.514]]}, "structure_after_r2SCAN": {"cell_angstrom": [10.5, 10.5, 30.0], "elements": "O O Si O Si O O O O O Si Si O O O O O O O Si O O Si O O O O O Si O O O O Si O Si O Si O O Si O O O Si O O O Si O Si Si Si Si Si O O O O O O O O O Si Si Si Si O Si O Si Hf O O O Hf Hf O O O O O O Hf Hf O O O O O O O O O O O O O O O Hf Hf O O Hf Hf O O Hf Hf O O O Hf O O Hf Hf Hf O Hf O O O O O Hf O O Hf Hf O Hf O O O O Hf Hf O O Hf Hf La O O O O La O O La O La Ac La O Ac O O O O La", "tags": "00010011011110000011101100110101000001010110010010111111110011111000000011221221212122212111122122222211211112222122112211212112221121111212111211111111111111111111", "positions_angstrom": [[3.497, 2.172, 6.403], [4.709, 10.22, 8.73], [0.591, 2.062, 8.765], [7.584, 2.703, 9.738], [2.102, 1.363, 6.414], [1.678, 7.81, 5.306], [0.787, 2.068, 10.339], [2.9, 0.955, 13.818], [9.574, 1.588, 8.422], [8.655, 0.514, 10.619], [6.706, 4.058, 9.926], [9.907, 5.406, 11.954], [5.421, 3.702, 10.844], [1.025, 2.388, 5.748], [9.637, 4.157, 6.496], [4.038, 8.484, 5.958], [7.383, 0.137, 8.372], [5.687, 0.768, 6.563], [3.476, 2.006, 10.538], [3.784, 3.619, 10.816], [9.951, 6.202, 10.55], [10.448, 8.305, 9.038], [4.713, 1.074, 9.824], [7.291, 5.274, 10.872], [1.365, 6.654, 7.686], [8.922, 6.267, 8.117], [5.047, 6.798, 10.637], [2.376, 7.428, 9.94], [2.509, 8.99, 6.064], [7.797, 7.647, 10.025], [2.26, 10.498, 5.538], [9.892, 0.537, 13.36], [4.19, 7.248, 8.334], [8.236, 1.189, 9.24], [9.948, 6.637, 5.771], [6.011, 10.142, 7.705], [7.526, 5.428, 6.077], [3.746, 6.518, 9.649], [5.747, 3.474, 6.478], [6.62, 7.362, 12.443], [4.978, 2.168, 7.018], [9.669, 3.834, 12.08], [1.918, 7.339, 17.539], [4.911, 2.234, 8.661], [9.001, 5.64, 6.625], [6.741, 5.498, 14.491], [5.216, 6.1, 6.438], [1.629, 1.094, 7.962], [2.863, 9.803, 14.067], [0.963, 3.523, 8.125], [6.688, 6.804, 10.902], [9.277, 7.155, 9.419], [7.668, 2.1, 15.403], [1.542, 6.688, 16.081], [7.592, 7.66, 16.431], [3.428, 4.929, 9.778], [3.074, 4.032, 12.191], [0.264, 7.2, 15.291], [6.573, 4.87, 8.531], [2.074, 9.091, 7.616], [1.912, 9.552, 15.375], [5.781, 0.826, 10.968], [7.88, 7.813, 14.784], [2.601, 8.772, 12.891], [7.428, 6.687, 13.662], [6.244, 4.941, 6.924], [4.938, 7.596, 6.966], [1.471, 7.997, 8.612], [6.199, 8.6, 7.238], [1.042, 6.544, 6.087], [1.518, 5.007, 5.803], [0.704, 3.779, 6.523], [1.175, 5.909, 18.906], [4.667, -0.375, 20.965], [6.379, 6.068, 22.793], [9.879, 3.545, 22.603], [6.49, 3.657, 20.338], [8.129, 4.953, 23.085], [8.125, 8.832, 24.539], [8.114, 9.98, 20.914], [6.379, 3.544, 22.601], [9.924, 4.627, 18.858], [2.878, 6.068, 22.795], [0.999, 3.213, 14.97], [4.628, 4.954, 23.085], [1.127, -0.294, 23.071], [8.132, 6.393, 24.605], [5.829, 2.174, 19.202], [9.878, 0.825, 22.785], [4.738, 7.638, 20.06], [8.188, 4.867, 20.941], [6.323, 1.496, 14.623], [4.459, 0.645, 17.033], [4.626, 8.833, 24.543], [4.629, 6.392, 24.608], [1.115, 4.717, 20.923], [6.376, 8.796, 22.59], [4.627, 3.579, 24.554], [9.879, 6.071, 22.783], [4.626, 1.137, 24.6], [9.879, 8.799, 22.588], [6.379, 7.543, 24.176], [4.449, 1.297, 15.166], [7.862, 7.558, 20.15], [2.878, 8.794, 22.589], [8.386, 5.982, 19.034], [9.826, 3.468, 20.522], [1.136, 9.756, 20.919], [10.056, -0.284, 18.935], [1.127, 4.953, 23.084], [9.879, 7.541, 24.17], [1.129, 3.58, 24.556], [1.128, 1.137, 24.602], [10.104, 7.199, 19.264], [2.878, 7.542, 24.176], [2.878, 0.82, 22.784], [8.407, 2.896, 14.248], [4.62, 0.67, 19.052], [9.878, 2.287, 24.183], [6.378, 2.286, 24.182], [8.237, 2.424, 20.042], [3.046, 8.584, 20.537], [8.127, 3.579, 24.558], [4.601, 4.344, 20.907], [2.877, 3.544, 22.6], [1.059, 5.204, 16.72], [6.62, 4.942, 18.824], [4.627, -0.296, 23.069], [1.124, 6.392, 24.605], [6.378, 0.82, 22.787], [9.742, 8.855, 20.391], [1.335, 0.67, 19.183], [8.128, 1.137, 24.604], [2.782, 3.554, 20.454], [6.124, 9.807, 18.781], [4.404, 9.728, 14.716], [2.06, 7.003, 20.241], [1.127, 8.832, 24.542], [2.021, 3.333, 16.598], [8.128, -0.293, 23.07], [1.372, 1.716, 17.511], [2.908, 9.785, 18.869], [6.304, 8.742, 20.472], [2.878, 2.286, 24.179], [2.793, 6.477, 12.844], [8.257, 8.941, 17.077], [3.13, 1.712, 19.866], [6.016, 7.318, 16.67], [0.756, 5.703, 12.815], [7.733, 1.55, 12.241], [7.23, 3.061, 16.633], [8.555, 0.918, 16.048], [7.982, 0.707, 18.293], [8.824, 6.174, 12.995], [5.788, 4.846, 16.531], [3.975, 8.606, 16.829], [10.005, 9.669, 15.047], [0.783, 2.165, 20.373], [9.647, 4.804, 15.007], [2.955, 6.553, 15.273], [8.273, 6.234, 16.983], [2.552, 4.309, 18.607], [3.899, 3.155, 15.904], [1.026, 2.207, 12.521]]}, "run_times": ["melt and quench of 2 cells with the learned potential PET-MAD, 64 runs (164 atoms): 1,995 to 6,386 s each on 4 vCPUs (AMD EPYC, Intel Xeon).", "r²SCAN relaxation, 128 runs (164 atoms): 280 to 3,078 s each on 16 vCPUs (AMD EPYC, Intel Xeon).", "HSE06 single point, 4 runs (164 atoms): 790 to 1,304 s each on 16 vCPUs (AMD EPYC, Intel Xeon)."]}